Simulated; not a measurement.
{"formula": "Cs2LiLaCl6", "space_group": "Fm-3m", "property": "spin–orbit splittings at the band edges", "method": {"name": "r²SCAN with spin–orbit coupling", "program": "dft", "known_error": "In our tests on 11 semiconductors with no atom heavier than tellurium, r²SCAN's split-off energies were typically 5% under the measured ones (in Carrier and Wei, arXiv:cond-mat/0403409), while its gaps are usually too narrow, and its spin splittings have had only one test against measurement (Sakano et al., arXiv:1205.3005)."}, "notes": ["The bands, and so the gap, were made self-consistent with spin–orbit coupling, with no atom moved.", "The crystal has an inversion, which with time reversal keeps every level twofold, so no band's spins are split.", "The remaining notes are on the crystal's structure and ground state.", "The gap of a halide in r²SCAN+rVV10 is typically 25 to 35% too narrow, by our tests."], "structure": {"cell": {"a": 10.617}, "sites": [["Cs", "8c", 0.25, 0.25, 0.25], ["Li", "4a", 0, 0, 0], ["La", "4b", 0.5, 0.5, 0.5], ["Cl", "24e", 0.2401, 0, 0]], "relaxed_in": "r²SCAN+rVV10", "starting_structure": "a calculated one from the Materials Project"}, "values": {"r²SCAN_gap_without_the_coupling_eV": 5.22, "r²SCAN_gap_with_the_coupling_eV": 5.14, "valence_top_at": "Γ", "conduction_bottom_at": "Γ", "valence_spin_splitting_meV": 0, "valence_spin_splitting_coefficient_α_eV_Å": 0, "conduction_spin_splitting_meV": 0, "conduction_spin_splitting_coefficient_α_eV_Å": 0}, "ground_state": {"method": "r²SCAN+rVV10", "program": "dft", "energy_above_hull_meV_per_atom": 14, "magnetic_order": "none"}, "notes_on_the_results": {"notes": ["Without the coupling, the valence edge at Γ is a threefold level. With it, the second pair of levels there lies under 1 meV lower than the first, and the third 63 meV lower. The closest fit to one threefold level has a split-off energy of 63 meV. That doesn't count as a value, since without the coupling another level lies only 262 meV beyond it, and may be among those pairs.", "Without the coupling, the conduction edge isn't a threefold level that lies clear of the other bands, so it gets no split-off energy."]}, "run_times": {"this_property": ["r²SCAN single point, 2 runs (10 atoms): 6 s (3×3×3 k-mesh) and 8 s (5×5×5 k-mesh) on 4 vCPUs (Intel Xeon).", "r²SCAN single point with band energies, 2 runs (10 atoms, 3×3×3 k-mesh): 6 s (bands at 2 k-points) and 9 s (bands at 20 k-points) on 4 vCPUs (Intel Xeon).", "r²SCAN+SOC single point with band energies (10 atoms, 3×3×3 k-mesh, with a search for the band edges over many further k-points): 5 s on 16 vCPUs (Intel Xeon).", "Together these used 3.3 vCPU-minutes."]}}